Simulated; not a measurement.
{"material": "amorphous Er₂Ti₂O₇ on 4H-SiC", "family": "amorphous insulators on GaN and silicon carbide", "design": {"channel": "4H-SiC", "host": "Ti", "guest": "Er", "share": 0.5, "nitrogen": 0}, "what": "one periodic stack of amorphous Er₂Ti₂O₇ and 4H-SiC(0001), with two interfaces", "formula": "Er18Ti18C120H24O75Si120", "method": "Quenched from the melt with the learned potential PET-MAD, and partly relaxed in r²SCAN (our DFT code) with the channel's inner planes held. The barriers use this stack's line-up, HSE06 edges for the channel, and dielectric-dependent PBE0 edges for the vibrating glass. The channel is two mirrored halves, whose backs are capped with hydrogen and face each other across a gap.", "check_against_measurements": {"summary": "Barriers for holes were compared with 18 photoemission values from three groups, mostly of simple oxides on GaN. A change of insulator within one group's values was 0.63 eV off, against 1.03 eV for predicting no change, but among the metal oxides alone it was hardly better than predicting no change. Barriers for electrons failed the same check (1.6 eV off, no better than no change), and oxynitrides, the interface's own dipole and the other properties are unchecked.", "properties": {"barrier for holes": {"bar": "missed, with an error in a change of 0.63 eV, where 0.5 was allowed and predicting no change gives 1.03", "least_change_taken_as_resolved": "0.65 eV"}}, "failed": {"barrier for electrons": "an error in a change of 1.63 eV, against a bar of 0.50 and 1.60 for predicting no change"}}, "known_limit": "Against 12 measured cases on GaN and SiC, ten of this method's conduction edges were within about 0.8 eV, as often high as low. MgO's was about 3 eV too low, and that of an oxide of Al and Ti 1.5 eV too high. So a change in the barrier for electrons between insulators was no better than predicting none. Where our DFT code holds a lanthanide's 4f shell in the core, it uses pslibrary's PAW files with an added f projector. That projector was set by agreement with VASP, so a repeat in VASP isn't wholly independent.", "caveats": ["The learned potential treated Er as Y. DFT has Er with its 4f shell in the core, so the edges leave out any 4f levels.", "By our own rule, a cell is partly crystallised if its cations' strongest Bragg peak is over half a perfect crystal's. Glassy ones have 0.15 to 0.4 of it, and some lie between.", "The hybrid's gaps of these glasses can miss those of real films by about 2 eV either way. Silica's is 9.9 eV against a measured 8.9 (Afanas'ev and Stesmans, 2000), and MgO's barriers on GaN are 2.3 eV for holes and 0.1 for electrons, against a measured 1.2 and 2.8 (Supardan and colleagues, 2019)."], "quench_ps": 13.8, "partly_crystallised": false, "strongest_bragg_peak_of_the_cations": 0.37, "barriers_ev": {"electrons": -0.171, "holes": 2.398}, "r2scan_gap_at_one_k_point_ev": 1.692, "largest_force_left_ev_angstrom": 0.108, "structure_from_learned_potential": {"lattice_angstrom": [[9.228, 5.328, 0.0], [-9.228, 5.328, 0.0], [0.0, 0.0, 44.011]], "sites_fractional": [["Si", 0.0013, 0.5049, 0.6247], ["Si", 0.172, 0.8384, 0.6222], ["Si", 0.0007, 0.0041, 0.6222], ["Si", 0.1697, 0.3358, 0.6237], ["Si", 0.3313, 0.6688, 0.6219], ["Si", 0.3371, 0.1699, 0.6246], ["Si", 0.5016, 0.5005, 0.6227], ["Si", 0.6664, 0.8344, 0.6248], ["Si", 0.4991, 0.9984, 0.6217], ["Si", 0.6676, 0.3403, 0.623], ["Si", 0.8324, 0.6705, 0.621], ["Si", 0.8323, 0.1723, 0.6227], ["C", 0.1652, 0.6685, 0.6082], ["C", 0.3356, 0.0037, 0.608], ["C", 0.1694, 0.1696, 0.609], ["C", 0.3346, 0.5019, 0.609], ["C", 0.5009, 0.8332, 0.6083], ["C", 0.501, 0.3354, 0.6082], ["C", 0.6656, 0.6692, 0.6082], ["C", 0.8319, 0.003, 0.6092], ["C", 0.6653, 0.1703, 0.609], ["C", 0.8355, 0.5034, 0.6087], ["C", 0.0023, 0.8368, 0.6086], ["C", 0.0023, 0.3379, 0.6096], ["Si", 0.1659, 0.6665, 0.5655], ["Si", 0.3337, 0.0009, 0.5655], ["Si", 0.1674, 0.1674, 0.566], ["Si", 0.3335, 0.5, 0.5658], ["Si", 0.5005, 0.8331, 0.5656], ["Si", 0.5, 0.3334, 0.5657], ["Si", 0.666, 0.6672, 0.5655], ["Si", 0.8326, 0.0003, 0.566], ["Si", 0.6662, 0.1674, 0.5657], ["Si", 0.8339, 0.5003, 0.5656], ["Si", 0.0006, 0.834, 0.5655], ["Si", 0.0007, 0.3344, 0.5661], ["C", 0.1667, 0.5, 0.5513], ["C", 0.3333, 0.8333, 0.5513], ["C", 0.1667, 1.0, 0.5513], ["C", 0.3333, 0.3333, 0.5513], ["C", 0.5, 0.6667, 0.5513], ["C", 0.5, 0.1667, 0.5513], ["C", 0.6667, 0.5, 0.5513], ["C", 0.8333, 0.8333, 0.5513], ["C", 0.6667, 1.0, 0.5513], ["C", 0.8333, 0.3333, 0.5513], ["C", 0.0, 0.6667, 0.5513], ["C", 0.0, 0.1667, 0.5513], ["Si", 0.1667, 0.5, 0.5082], ["Si", 0.3333, 0.8333, 0.5082], ["Si", 0.1667, 1.0, 0.5082], ["Si", 0.3333, 0.3333, 0.5082], ["Si", 0.5, 0.6667, 0.5082], ["Si", 0.5, 0.1667, 0.5082], ["Si", 0.6667, 0.5, 0.5082], ["Si", 0.8333, 0.8333, 0.5082], ["Si", 0.6667, 1.0, 0.5082], ["Si", 0.8333, 0.3333, 0.5082], ["Si", 0.0, 0.6667, 0.5082], ["Si", 0.0, 0.1667, 0.5082], ["C", 0.1667, 0.6667, 0.4939], ["C", 0.3333, 0.0, 0.4939], ["C", 0.1667, 0.1667, 0.4939], ["C", 0.3333, 0.5, 0.4939], ["C", 0.5, 0.8333, 0.4939], ["C", 0.5, 0.3333, 0.4939], ["C", 0.6667, 0.6667, 0.4939], ["C", 0.8333, 0.0, 0.4939], ["C", 0.6667, 0.1667, 0.4939], ["C", 0.8333, 0.5, 0.4939], ["C", 0.0, 0.8333, 0.4939], ["C", 0.0, 0.3333, 0.4939], ["Si", 0.1667, 0.6667, 0.451], ["Si", 0.3333, 0.0, 0.451], ["Si", 0.1667, 0.1667, 0.451], ["Si", 0.3333, 0.5, 0.451], ["Si", 0.5, 0.8333, 0.451], ["Si", 0.5, 0.3333, 0.451], ["Si", 0.6667, 0.6667, 0.451], ["Si", 0.8333, 0.0, 0.451], ["Si", 0.6667, 0.1667, 0.451], ["Si", 0.8333, 0.5, 0.451], ["Si", 0.0, 0.8333, 0.451], ["Si", 0.0, 0.3333, 0.451], ["C", 1.0, 0.5, 0.4369], ["C", 0.1667, 0.8333, 0.4369], ["C", 0.0, 0.0, 0.4369], ["C", 0.1667, 0.3333, 0.4369], ["C", 0.3333, 0.6667, 0.4369], ["C", 0.3333, 0.1667, 0.4369], ["C", 0.5, 0.5, 0.4369], ["C", 0.6667, 0.8333, 0.4369], ["C", 0.5, 1.0, 0.4369], ["C", 0.6667, 0.3333, 0.4369], ["C", 0.8333, 0.6667, 0.4369], ["C", 0.8333, 0.1667, 0.4369], ["Si", 1.0, 0.5, 0.3938], ["Si", 0.1667, 0.8333, 0.3938], ["Si", 0.0, 0.0, 0.3938], ["Si", 0.1667, 0.3333, 0.3938], ["Si", 0.3333, 0.6667, 0.3938], ["Si", 0.3333, 0.1667, 0.3938], ["Si", 0.5, 0.5, 0.3938], ["Si", 0.6667, 0.8333, 0.3938], ["Si", 0.5, 1.0, 0.3938], ["Si", 0.6667, 0.3333, 0.3938], ["Si", 0.8333, 0.6667, 0.3938], ["Si", 0.8333, 0.1667, 0.3938], ["C", 0.1667, 0.6667, 0.3795], ["C", 0.3333, 0.0, 0.3795], ["C", 0.1667, 0.1667, 0.3795], ["C", 0.3333, 0.5, 0.3795], ["C", 0.5, 0.8333, 0.3795], ["C", 0.5, 0.3333, 0.3795], ["C", 0.6667, 0.6667, 0.3795], ["C", 0.8333, 0.0, 0.3795], ["C", 0.6667, 0.1667, 0.3795], ["C", 0.8333, 0.5, 0.3795], ["C", 0.0, 0.8333, 0.3795], ["C", 0.0, 0.3333, 0.3795], ["H", 0.1667, 0.6667, 0.3552], ["H", 0.3333, 0.0, 0.3552], ["H", 0.1667, 0.1667, 0.3552], ["H", 0.3333, 0.5, 0.3552], ["H", 0.5, 0.8333, 0.3552], ["H", 0.5, 0.3333, 0.3552], ["H", 0.6667, 0.6667, 0.3552], ["H", 0.8333, 0.0, 0.3552], ["H", 0.6667, 0.1667, 0.3552], ["H", 0.8333, 0.5, 0.3552], ["H", 0.0, 0.8333, 0.3552], ["H", 0.0, 0.3333, 0.3552], ["Si", 0.9981, 0.4971, 0.0011], ["Si", 0.1657, 0.8339, 0.9974], ["Si", 0.9996, 0.9988, 0.9992], ["Si", 0.1657, 0.3347, 0.0001], ["Si", 0.3374, 0.6687, 0.998], ["Si", 0.333, 0.1674, 0.9985], ["Si", 0.5061, 0.5042, 0.9988], ["Si", 0.6659, 0.8368, 0.0011], ["Si", 0.499, 0.9963, 0.9999], ["Si", 0.6655, 0.3314, 0.9993], ["Si", 0.8377, 0.6643, 0.0006], ["Si", 0.833, 0.1694, 0.0008], ["C", 0.1683, 0.6676, 0.0124], ["C", 0.3325, 0.9999, 0.0129], ["C", 0.1662, 0.1671, 0.0131], ["C", 0.3349, 0.5011, 0.0129], ["C", 0.4986, 0.8318, 0.015], ["C", 0.499, 0.3337, 0.0135], ["C", 0.6711, 0.6702, 0.0139], ["C", 0.8349, 0.002, 0.0139], ["C", 0.6645, 0.1642, 0.0144], ["C", 0.8325, 0.4972, 0.0149], ["C", 0.0019, 0.8342, 0.0141], ["C", 0.0012, 0.3335, 0.0153], ["Si", 0.1674, 0.6674, 0.0563], ["Si", 0.333, 0.0, 0.0564], ["Si", 0.1668, 0.1668, 0.0567], ["Si", 0.3336, 0.5004, 0.0566], ["Si", 0.4993, 0.8329, 0.0574], ["Si", 0.4995, 0.3332, 0.0566], ["Si", 0.6674, 0.6671, 0.057], ["Si", 0.8338, 0.0003, 0.0571], ["Si", 0.666, 0.1661, 0.0571], ["Si", 0.8329, 0.4993, 0.0574], ["Si", 0.0007, 0.8337, 0.0569], ["Si", 0.0003, 0.3334, 0.0577], ["C", 0.1667, 0.5, 0.0714], ["C", 0.3333, 0.8333, 0.0714], ["C", 0.1667, 1.0, 0.0714], ["C", 0.3333, 0.3333, 0.0714], ["C", 0.5, 0.6667, 0.0714], ["C", 0.5, 0.1667, 0.0714], ["C", 0.6667, 0.5, 0.0714], ["C", 0.8333, 0.8333, 0.0714], ["C", 0.6667, 1.0, 0.0714], ["C", 0.8333, 0.3333, 0.0714], ["C", 0.0, 0.6667, 0.0714], ["C", 0.0, 0.1667, 0.0714], ["Si", 0.1667, 0.5, 0.1144], ["Si", 0.3333, 0.8333, 0.1144], ["Si", 0.1667, 1.0, 0.1144], ["Si", 0.3333, 0.3333, 0.1144], ["Si", 0.5, 0.6667, 0.1144], ["Si", 0.5, 0.1667, 0.1144], ["Si", 0.6667, 0.5, 0.1144], ["Si", 0.8333, 0.8333, 0.1144], ["Si", 0.6667, 1.0, 0.1144], ["Si", 0.8333, 0.3333, 0.1144], ["Si", 0.0, 0.6667, 0.1144], ["Si", 0.0, 0.1667, 0.1144], ["C", 0.1667, 0.6667, 0.1287], ["C", 0.3333, 0.0, 0.1287], ["C", 0.1667, 0.1667, 0.1287], ["C", 0.3333, 0.5, 0.1287], ["C", 0.5, 0.8333, 0.1287], ["C", 0.5, 0.3333, 0.1287], ["C", 0.6667, 0.6667, 0.1287], ["C", 0.8333, 0.0, 0.1287], ["C", 0.6667, 0.1667, 0.1287], ["C", 0.8333, 0.5, 0.1287], ["C", 0.0, 0.8333, 0.1287], ["C", 0.0, 0.3333, 0.1287], ["Si", 0.1667, 0.6667, 0.1716], ["Si", 0.3333, 0.0, 0.1716], ["Si", 0.1667, 0.1667, 0.1716], ["Si", 0.3333, 0.5, 0.1716], ["Si", 0.5, 0.8333, 0.1716], ["Si", 0.5, 0.3333, 0.1716], ["Si", 0.6667, 0.6667, 0.1716], ["Si", 0.8333, 0.0, 0.1716], ["Si", 0.6667, 0.1667, 0.1716], ["Si", 0.8333, 0.5, 0.1716], ["Si", 0.0, 0.8333, 0.1716], ["Si", 0.0, 0.3333, 0.1716], ["C", 1.0, 0.5, 0.1858], ["C", 0.1667, 0.8333, 0.1858], ["C", 0.0, 0.0, 0.1858], ["C", 0.1667, 0.3333, 0.1858], ["C", 0.3333, 0.6667, 0.1858], ["C", 0.3333, 0.1667, 0.1858], ["C", 0.5, 0.5, 0.1858], ["C", 0.6667, 0.8333, 0.1858], ["C", 0.5, 1.0, 0.1858], ["C", 0.6667, 0.3333, 0.1858], ["C", 0.8333, 0.6667, 0.1858], ["C", 0.8333, 0.1667, 0.1858], ["Si", 1.0, 0.5, 0.2288], ["Si", 0.1667, 0.8333, 0.2288], ["Si", 0.0, 0.0, 0.2288], ["Si", 0.1667, 0.3333, 0.2288], ["Si", 0.3333, 0.6667, 0.2288], ["Si", 0.3333, 0.1667, 0.2288], ["Si", 0.5, 0.5, 0.2288], ["Si", 0.6667, 0.8333, 0.2288], ["Si", 0.5, 1.0, 0.2288], ["Si", 0.6667, 0.3333, 0.2288], ["Si", 0.8333, 0.6667, 0.2288], ["Si", 0.8333, 0.1667, 0.2288], ["C", 0.1667, 0.6667, 0.2432], ["C", 0.3333, 0.0, 0.2432], ["C", 0.1667, 0.1667, 0.2432], ["C", 0.3333, 0.5, 0.2432], ["C", 0.5, 0.8333, 0.2432], ["C", 0.5, 0.3333, 0.2432], ["C", 0.6667, 0.6667, 0.2432], ["C", 0.8333, 0.0, 0.2432], ["C", 0.6667, 0.1667, 0.2432], ["C", 0.8333, 0.5, 0.2432], ["C", 0.0, 0.8333, 0.2432], ["C", 0.0, 0.3333, 0.2432], ["H", 0.1667, 0.6667, 0.2675], ["H", 0.3333, 0.0, 0.2675], ["H", 0.1667, 0.1667, 0.2675], ["H", 0.3333, 0.5, 0.2675], ["H", 0.5, 0.8333, 0.2675], ["H", 0.5, 0.3333, 0.2675], ["H", 0.6667, 0.6667, 0.2675], ["H", 0.8333, 0.0, 0.2675], ["H", 0.6667, 0.1667, 0.2675], ["H", 0.8333, 0.5, 0.2675], ["H", 0.0, 0.8333, 0.2675], ["H", 0.0, 0.3333, 0.2675], ["O", 0.0298, 0.5194, 0.8073], ["O", 0.0287, 0.032, 0.8473], ["O", 0.371, 0.7643, 0.8982], ["O", 0.925, 0.4707, 0.749], ["Ti", 0.9946, 0.3257, 0.9398], ["O", 0.8501, 0.6586, 0.9636], ["Er", 0.1578, 0.5062, 0.864], ["Ti", 0.07, 0.9946, 0.8078], ["O", 0.3192, 0.6702, 0.6588], ["O", 0.6058, 0.618, 0.7091], ["O", 0.6741, 0.3076, 0.7987], ["Er", 0.9851, 0.1702, 0.6888], ["O", 0.5376, 0.9232, 0.7965], ["O", 0.998, 0.0041, 0.6592], ["O", 0.1075, 0.7225, 0.8765], ["Ti", 0.7202, 0.3748, 0.7549], ["Er", 0.5441, 0.5947, 0.7582], ["O", 0.7359, 0.5594, 0.778], ["O", 0.4972, 0.3451, 0.907], ["Ti", 0.3357, 0.2775, 0.7772], ["O", 0.5277, 0.3614, 0.8488], ["Er", 0.4438, 0.069, 0.8039], ["O", 0.2759, 0.1335, 0.8145], ["O", 0.7187, 0.0267, 0.7091], ["O", 0.5962, 0.7482, 0.9096], ["O", 0.6425, 0.8177, 0.75], ["Er", 0.0109, 0.6458, 0.929], ["O", 0.6003, 0.0091, 0.9089], ["O", 0.1752, 0.3386, 0.6613], ["O", 0.155, 0.7334, 0.7118], ["Er", 0.0864, 0.3849, 0.7654], ["O", 0.3608, 0.6826, 0.9602], ["O", 0.9003, 0.0069, 0.7973], ["O", 0.6605, 0.8489, 0.9636], ["Ti", 0.0137, 0.0361, 0.7452], ["O", 0.4465, 0.7653, 0.707], ["O", 0.7549, 0.0102, 0.8563], ["O", 0.4962, 0.9851, 0.6588], ["O", 0.6834, 0.1991, 0.7451], ["Er", 0.3703, 0.201, 0.7098], ["O", 0.0006, 0.5127, 0.6626], ["O", 0.6586, 0.321, 0.9631], ["O", 0.4632, 0.4422, 0.7985], ["O", 0.4029, 0.9791, 0.8501], ["O", 0.8731, 0.9029, 0.7169], ["Er", 0.787, 0.7794, 0.9354], ["Er", 0.0181, 0.6954, 0.7774], ["O", 0.359, 0.3827, 0.738], ["Er", 0.9211, 0.7601, 0.8629], ["O", 0.1171, 0.4453, 0.714], ["Er", 0.0088, 0.8379, 0.6891], ["Ti", 0.5052, 0.8289, 0.9347], ["O", 0.2981, 0.0008, 0.9088], ["O", 0.9967, 0.8704, 0.9096], ["O", 0.1858, 0.8462, 0.6594], ["Ti", 0.6633, 0.8392, 0.706], ["Ti", 0.7611, 0.1398, 0.8869], ["O", 0.6758, 0.6708, 0.8401], ["Er", 0.3541, 0.414, 0.9286], ["Er", 0.6409, 0.1641, 0.6914], ["O", 0.3218, 0.5926, 0.7714], ["Ti", 0.0222, 0.5477, 0.7042], ["O", 0.8821, 0.2895, 0.8537], ["Er", 0.2756, 0.2517, 0.8608], ["Er", 0.5526, 0.778, 0.8625], ["O", 0.507, 0.4966, 0.6601], ["Ti", 0.8546, 0.3766, 0.8205], ["Ti", 0.2979, 0.8724, 0.8812], ["O", 0.0592, 0.9136, 0.7655], ["O", 0.0562, 0.4702, 0.9101], ["O", 0.518, 0.5197, 0.9623], ["O", 0.1181, 0.3019, 0.8372], ["O", 0.4952, 0.9792, 0.9625], ["O", 0.8697, 0.6039, 0.7074], ["O", 0.3496, 0.1759, 0.6611], ["O", 0.1906, 0.1819, 0.9092], ["O", 0.4162, 0.1808, 0.7618], ["Ti", 0.6569, 0.4191, 0.8836], ["O", 0.8451, 0.1906, 0.964], ["O", 0.6665, 0.8306, 0.662], ["Ti", 0.6454, 0.5057, 0.8203], ["O", 0.1546, 0.8318, 0.96], ["O", 0.9982, 0.9907, 0.9615], ["O", 0.6186, 0.3673, 0.7171], ["O", 0.4103, 0.0145, 0.7092], ["Ti", 0.1502, 0.0251, 0.931], ["Ti", 0.932, 0.1431, 0.8319], ["O", 0.0142, 0.8077, 0.8183], ["O", 0.9919, 0.4837, 0.9638], ["O", 0.8245, 0.674, 0.6583], ["O", 0.6987, 0.2802, 0.8944], ["O", 0.8281, 0.1864, 0.6598], ["O", 0.3209, 0.4615, 0.8812], ["O", 0.8836, 0.234, 0.7978], ["O", 0.8044, 0.5083, 0.843], ["O", 0.1564, 0.3399, 0.9614], ["O", 0.2563, 0.8277, 0.7881], ["Er", 0.3482, 0.5279, 0.6911], ["O", 0.915, 0.1816, 0.9088], ["Ti", 0.3636, 0.7459, 0.7964], ["Ti", 0.3477, 0.8469, 0.6886], ["Ti", 0.6894, 0.527, 0.6873], ["O", 0.7917, 0.5983, 0.9008], ["O", 0.3228, 0.1613, 0.9606], ["O", 0.1396, 0.1971, 0.7757], ["O", 0.1377, 0.0887, 0.7135], ["Er", 0.5207, 0.1628, 0.9316], ["Er", 0.7325, 0.0384, 0.7654], ["O", 0.6743, 0.358, 0.6606], ["O", 0.9514, 0.1728, 0.7394], ["O", 0.3481, 0.6806, 0.8358]]}, "structure_after_r2scan": {"lattice_angstrom": [[9.228, 5.328, 0.0], [-9.228, 5.328, 0.0], [0.0, 0.0, 44.011]], "sites_fractional": [["Si", 0.0008, 0.5035, 0.6245], ["Si", 0.1717, 0.8369, 0.6224], ["Si", 0.0003, 0.0021, 0.6225], ["Si", 0.1686, 0.3336, 0.624], ["Si", 0.331, 0.6673, 0.622], ["Si", 0.3369, 0.1684, 0.6249], ["Si", 0.5012, 0.4989, 0.6228], ["Si", 0.6661, 0.8326, 0.6248], ["Si", 0.4987, 0.9968, 0.6219], ["Si", 0.6671, 0.3381, 0.623], ["Si", 0.8316, 0.6685, 0.6211], ["Si", 0.832, 0.17, 0.6233], ["C", 0.1652, 0.6675, 0.6084], ["C", 0.3354, 0.0025, 0.6084], ["C", 0.1688, 0.168, 0.6094], ["C", 0.3337, 0.5003, 0.6093], ["C", 0.5005, 0.8319, 0.6085], ["C", 0.5005, 0.3339, 0.6085], ["C", 0.6654, 0.6677, 0.6083], ["C", 0.832, 0.0016, 0.6095], ["C", 0.6655, 0.1686, 0.6094], ["C", 0.8349, 0.5019, 0.6088], ["C", 0.0017, 0.8351, 0.6089], ["C", 0.0014, 0.3361, 0.61], ["Si", 0.1659, 0.6664, 0.5656], ["Si", 0.3336, 0.0007, 0.5656], ["Si", 0.1674, 0.1671, 0.5661], ["Si", 0.3334, 0.4997, 0.5659], ["Si", 0.5003, 0.8327, 0.5656], ["Si", 0.4999, 0.333, 0.5657], ["Si", 0.6659, 0.6669, 0.5655], ["Si", 0.8326, 0.0001, 0.566], ["Si", 0.6662, 0.167, 0.5658], ["Si", 0.8337, 0.5, 0.5656], ["Si", 0.0006, 0.8337, 0.5656], ["Si", 0.0005, 0.334, 0.5662], ["C", 0.1667, 0.5, 0.5513], ["C", 0.3333, 0.8333, 0.5513], ["C", 0.1667, 1.0, 0.5513], ["C", 0.3333, 0.3333, 0.5513], ["C", 0.5, 0.6667, 0.5513], ["C", 0.5, 0.1667, 0.5513], ["C", 0.6667, 0.5, 0.5513], ["C", 0.8333, 0.8333, 0.5513], ["C", 0.6667, 1.0, 0.5513], ["C", 0.8333, 0.3333, 0.5513], ["C", 0.0, 0.6667, 0.5513], ["C", 0.0, 0.1667, 0.5513], ["Si", 0.1667, 0.5, 0.5082], ["Si", 0.3333, 0.8333, 0.5082], ["Si", 0.1667, 1.0, 0.5082], ["Si", 0.3333, 0.3333, 0.5082], ["Si", 0.5, 0.6667, 0.5082], ["Si", 0.5, 0.1667, 0.5082], ["Si", 0.6667, 0.5, 0.5082], ["Si", 0.8333, 0.8333, 0.5082], ["Si", 0.6667, 1.0, 0.5082], ["Si", 0.8333, 0.3333, 0.5082], ["Si", 0.0, 0.6667, 0.5082], ["Si", 0.0, 0.1667, 0.5082], ["C", 0.1667, 0.6667, 0.4939], ["C", 0.3333, 0.0, 0.4939], ["C", 0.1667, 0.1667, 0.4939], ["C", 0.3333, 0.5, 0.4939], ["C", 0.5, 0.8333, 0.4939], ["C", 0.5, 0.3333, 0.4939], ["C", 0.6667, 0.6667, 0.4939], ["C", 0.8333, 0.0, 0.4939], ["C", 0.6667, 0.1667, 0.4939], ["C", 0.8333, 0.5, 0.4939], ["C", 0.0, 0.8333, 0.4939], ["C", 0.0, 0.3333, 0.4939], ["Si", 0.1667, 0.6667, 0.451], ["Si", 0.3333, 0.0, 0.451], ["Si", 0.1667, 0.1667, 0.451], ["Si", 0.3333, 0.5, 0.451], ["Si", 0.5, 0.8333, 0.451], ["Si", 0.5, 0.3333, 0.451], ["Si", 0.6667, 0.6667, 0.451], ["Si", 0.8333, 0.0, 0.451], ["Si", 0.6667, 0.1667, 0.451], ["Si", 0.8333, 0.5, 0.451], ["Si", 0.0, 0.8333, 0.451], ["Si", 0.0, 0.3333, 0.451], ["C", 1.0, 0.5, 0.4369], ["C", 0.1667, 0.8333, 0.4369], ["C", 0.0, 0.0, 0.4369], ["C", 0.1667, 0.3333, 0.4369], ["C", 0.3333, 0.6667, 0.4369], ["C", 0.3333, 0.1667, 0.4369], ["C", 0.5, 0.5, 0.4369], ["C", 0.6667, 0.8333, 0.4369], ["C", 0.5, 1.0, 0.4369], ["C", 0.6667, 0.3333, 0.4369], ["C", 0.8333, 0.6667, 0.4369], ["C", 0.8333, 0.1667, 0.4369], ["Si", 1.0, 0.5, 0.3938], ["Si", 0.1667, 0.8333, 0.3938], ["Si", 0.0, 0.0, 0.3938], ["Si", 0.1667, 0.3333, 0.3938], ["Si", 0.3333, 0.6667, 0.3938], ["Si", 0.3333, 0.1667, 0.3938], ["Si", 0.5, 0.5, 0.3938], ["Si", 0.6667, 0.8333, 0.3938], ["Si", 0.5, 1.0, 0.3938], ["Si", 0.6667, 0.3333, 0.3938], ["Si", 0.8333, 0.6667, 0.3938], ["Si", 0.8333, 0.1667, 0.3938], ["C", 0.1667, 0.6667, 0.3795], ["C", 0.3333, 0.0, 0.3795], ["C", 0.1667, 0.1667, 0.3795], ["C", 0.3333, 0.5, 0.3795], ["C", 0.5, 0.8333, 0.3795], ["C", 0.5, 0.3333, 0.3795], ["C", 0.6667, 0.6667, 0.3795], ["C", 0.8333, 0.0, 0.3795], ["C", 0.6667, 0.1667, 0.3795], ["C", 0.8333, 0.5, 0.3795], ["C", 0.0, 0.8333, 0.3795], ["C", 0.0, 0.3333, 0.3795], ["H", 0.1667, 0.6667, 0.3552], ["H", 0.3333, 0.0, 0.3552], ["H", 0.1667, 0.1667, 0.3552], ["H", 0.3333, 0.5, 0.3552], ["H", 0.5, 0.8333, 0.3552], ["H", 0.5, 0.3333, 0.3552], ["H", 0.6667, 0.6667, 0.3552], ["H", 0.8333, 0.0, 0.3552], ["H", 0.6667, 0.1667, 0.3552], ["H", 0.8333, 0.5, 0.3552], ["H", 0.0, 0.8333, 0.3552], ["H", 0.0, 0.3333, 0.3552], ["Si", 0.9972, 0.4965, 0.0013], ["Si", 0.1637, 0.8318, 0.9977], ["Si", 0.9981, 0.9963, 0.9991], ["Si", 0.1643, 0.3332, 0.0003], ["Si", 0.3365, 0.6682, 0.9983], ["Si", 0.3325, 0.1659, 0.9985], ["Si", 0.5025, 0.5013, 0.9985], ["Si", 0.665, 0.8344, 0.0009], ["Si", 0.4991, 0.9949, 0.9999], ["Si", 0.6634, 0.3288, 0.9991], ["Si", 0.8352, 0.662, 0.0004], ["Si", 0.8323, 0.1685, 0.0007], ["C", 0.1673, 0.6667, 0.0125], ["C", 0.332, 0.9984, 0.0125], ["C", 0.1652, 0.1655, 0.0128], ["C", 0.3331, 0.4999, 0.0129], ["C", 0.4987, 0.831, 0.0149], ["C", 0.498, 0.3324, 0.0134], ["C", 0.6688, 0.6675, 0.0135], ["C", 0.8339, 0.0006, 0.0135], ["C", 0.6641, 0.1631, 0.0143], ["C", 0.8308, 0.4954, 0.0146], ["C", 0.9999, 0.8319, 0.0141], ["C", 0.0002, 0.3327, 0.0152], ["Si", 0.1672, 0.6671, 0.0565], ["Si", 0.333, 0.9998, 0.0564], ["Si", 0.1665, 0.1664, 0.0567], ["Si", 0.3332, 0.5001, 0.0566], ["Si", 0.4995, 0.8327, 0.0574], ["Si", 0.4994, 0.3329, 0.0565], ["Si", 0.667, 0.6666, 0.0568], ["Si", 0.8335, 0.0, 0.057], ["Si", 0.6659, 0.1658, 0.057], ["Si", 0.8324, 0.4989, 0.0573], ["Si", 0.0002, 0.8332, 0.0569], ["Si", 0.0001, 0.3332, 0.0577], ["C", 0.1667, 0.5, 0.0714], ["C", 0.3333, 0.8333, 0.0714], ["C", 0.1667, 1.0, 0.0714], ["C", 0.3333, 0.3333, 0.0714], ["C", 0.5, 0.6667, 0.0714], ["C", 0.5, 0.1667, 0.0714], ["C", 0.6667, 0.5, 0.0714], ["C", 0.8333, 0.8333, 0.0714], ["C", 0.6667, 1.0, 0.0714], ["C", 0.8333, 0.3333, 0.0714], ["C", 0.0, 0.6667, 0.0714], ["C", 0.0, 0.1667, 0.0714], ["Si", 0.1667, 0.5, 0.1144], ["Si", 0.3333, 0.8333, 0.1144], ["Si", 0.1667, 1.0, 0.1144], ["Si", 0.3333, 0.3333, 0.1144], ["Si", 0.5, 0.6667, 0.1144], ["Si", 0.5, 0.1667, 0.1144], ["Si", 0.6667, 0.5, 0.1144], ["Si", 0.8333, 0.8333, 0.1144], ["Si", 0.6667, 1.0, 0.1144], ["Si", 0.8333, 0.3333, 0.1144], ["Si", 0.0, 0.6667, 0.1144], ["Si", 0.0, 0.1667, 0.1144], ["C", 0.1667, 0.6667, 0.1287], ["C", 0.3333, 0.0, 0.1287], ["C", 0.1667, 0.1667, 0.1287], ["C", 0.3333, 0.5, 0.1287], ["C", 0.5, 0.8333, 0.1287], ["C", 0.5, 0.3333, 0.1287], ["C", 0.6667, 0.6667, 0.1287], ["C", 0.8333, 0.0, 0.1287], ["C", 0.6667, 0.1667, 0.1287], ["C", 0.8333, 0.5, 0.1287], ["C", 0.0, 0.8333, 0.1287], ["C", 0.0, 0.3333, 0.1287], ["Si", 0.1667, 0.6667, 0.1716], ["Si", 0.3333, 0.0, 0.1716], ["Si", 0.1667, 0.1667, 0.1716], ["Si", 0.3333, 0.5, 0.1716], ["Si", 0.5, 0.8333, 0.1716], ["Si", 0.5, 0.3333, 0.1716], ["Si", 0.6667, 0.6667, 0.1716], ["Si", 0.8333, 0.0, 0.1716], ["Si", 0.6667, 0.1667, 0.1716], ["Si", 0.8333, 0.5, 0.1716], ["Si", 0.0, 0.8333, 0.1716], ["Si", 0.0, 0.3333, 0.1716], ["C", 1.0, 0.5, 0.1858], ["C", 0.1667, 0.8333, 0.1858], ["C", 0.0, 0.0, 0.1858], ["C", 0.1667, 0.3333, 0.1858], ["C", 0.3333, 0.6667, 0.1858], ["C", 0.3333, 0.1667, 0.1858], ["C", 0.5, 0.5, 0.1858], ["C", 0.6667, 0.8333, 0.1858], ["C", 0.5, 1.0, 0.1858], ["C", 0.6667, 0.3333, 0.1858], ["C", 0.8333, 0.6667, 0.1858], ["C", 0.8333, 0.1667, 0.1858], ["Si", 1.0, 0.5, 0.2288], ["Si", 0.1667, 0.8333, 0.2288], ["Si", 0.0, 0.0, 0.2288], ["Si", 0.1667, 0.3333, 0.2288], ["Si", 0.3333, 0.6667, 0.2288], ["Si", 0.3333, 0.1667, 0.2288], ["Si", 0.5, 0.5, 0.2288], ["Si", 0.6667, 0.8333, 0.2288], ["Si", 0.5, 1.0, 0.2288], ["Si", 0.6667, 0.3333, 0.2288], ["Si", 0.8333, 0.6667, 0.2288], ["Si", 0.8333, 0.1667, 0.2288], ["C", 0.1667, 0.6667, 0.2432], ["C", 0.3333, 0.0, 0.2432], ["C", 0.1667, 0.1667, 0.2432], ["C", 0.3333, 0.5, 0.2432], ["C", 0.5, 0.8333, 0.2432], ["C", 0.5, 0.3333, 0.2432], ["C", 0.6667, 0.6667, 0.2432], ["C", 0.8333, 0.0, 0.2432], ["C", 0.6667, 0.1667, 0.2432], ["C", 0.8333, 0.5, 0.2432], ["C", 0.0, 0.8333, 0.2432], ["C", 0.0, 0.3333, 0.2432], ["H", 0.1667, 0.6667, 0.2675], ["H", 0.3333, 0.0, 0.2675], ["H", 0.1667, 0.1667, 0.2675], ["H", 0.3333, 0.5, 0.2675], ["H", 0.5, 0.8333, 0.2675], ["H", 0.5, 0.3333, 0.2675], ["H", 0.6667, 0.6667, 0.2675], ["H", 0.8333, 0.0, 0.2675], ["H", 0.6667, 0.1667, 0.2675], ["H", 0.8333, 0.5, 0.2675], ["H", 0.0, 0.8333, 0.2675], ["H", 0.0, 0.3333, 0.2675], ["O", 0.0206, 0.5077, 0.8051], ["O", 0.0207, 0.013, 0.848], ["O", 0.3753, 0.7581, 0.8973], ["O", 0.9185, 0.4597, 0.748], ["Ti", 0.9941, 0.3272, 0.9402], ["O", 0.8451, 0.6546, 0.9632], ["Er", 0.1572, 0.4911, 0.866], ["Ti", 0.0621, 0.9777, 0.8084], ["O", 0.3198, 0.6671, 0.6591], ["O", 0.6046, 0.6106, 0.7093], ["O", 0.668, 0.2928, 0.799], ["Er", 0.9866, 0.1634, 0.6886], ["O", 0.5299, 0.9092, 0.7957], ["O", 0.9969, 0.9996, 0.6597], ["O", 0.1045, 0.7165, 0.8766], ["Ti", 0.7139, 0.3626, 0.7548], ["Er", 0.5455, 0.5855, 0.7577], ["O", 0.73, 0.548, 0.7778], ["O", 0.4924, 0.3266, 0.9073], ["Ti", 0.3324, 0.2707, 0.7767], ["O", 0.5196, 0.3616, 0.8498], ["Er", 0.4296, 0.0484, 0.8026], ["O", 0.2672, 0.1189, 0.8142], ["O", 0.7116, 0.0175, 0.7101], ["O", 0.6069, 0.7552, 0.9081], ["O", 0.6452, 0.8088, 0.7504], ["Er", 0.0038, 0.6408, 0.9294], ["O", 0.6041, 0.0075, 0.909], ["O", 0.1722, 0.3344, 0.6618], ["O", 0.1534, 0.7267, 0.7116], ["Er", 0.0777, 0.3751, 0.7645], ["O", 0.3606, 0.6866, 0.9606], ["O", 0.9003, 0.0003, 0.7969], ["O", 0.6599, 0.8416, 0.9632], ["Ti", 0.0125, 0.0289, 0.7448], ["O", 0.4441, 0.7568, 0.7074], ["O", 0.7531, 0.0099, 0.8554], ["O", 0.4966, 0.9831, 0.6592], ["O", 0.678, 0.1866, 0.7455], ["Er", 0.3696, 0.193, 0.7099], ["O", 0.0003, 0.5111, 0.6626], ["O", 0.6538, 0.3135, 0.9628], ["O", 0.4612, 0.435, 0.7979], ["O", 0.4012, 0.9698, 0.8493], ["O", 0.874, 0.8991, 0.7161], ["Er", 0.7864, 0.7761, 0.9348], ["Er", 0.013, 0.6855, 0.7771], ["O", 0.3655, 0.376, 0.7372], ["Er", 0.9184, 0.7474, 0.8632], ["O", 0.1168, 0.4402, 0.7145], ["Er", 0.0051, 0.8308, 0.6883], ["Ti", 0.5061, 0.8242, 0.9349], ["O", 0.3011, 0.9848, 0.91], ["O", 0.9939, 0.8532, 0.9102], ["O", 0.184, 0.8432, 0.6599], ["Ti", 0.6608, 0.832, 0.7059], ["Ti", 0.7638, 0.14, 0.8871], ["O", 0.6728, 0.6689, 0.8404], ["Er", 0.343, 0.3746, 0.9305], ["Er", 0.6407, 0.1569, 0.6912], ["O", 0.3172, 0.5791, 0.772], ["Ti", 0.0191, 0.541, 0.7041], ["O", 0.8858, 0.2884, 0.8536], ["Er", 0.2672, 0.2358, 0.8614], ["Er", 0.5556, 0.7837, 0.8626], ["O", 0.5057, 0.4944, 0.6603], ["Ti", 0.8486, 0.3664, 0.8201], ["Ti", 0.2964, 0.8618, 0.8808], ["O", 0.0551, 0.9042, 0.7659], ["O", 0.0484, 0.4699, 0.9098], ["O", 0.5057, 0.5098, 0.9619], ["O", 0.115, 0.288, 0.8385], ["O", 0.4976, 0.978, 0.9624], ["O", 0.8682, 0.6008, 0.7077], ["O", 0.3491, 0.1736, 0.6616], ["O", 0.1864, 0.1552, 0.9082], ["O", 0.4084, 0.1676, 0.7617], ["Ti", 0.6517, 0.4113, 0.8837], ["O", 0.8453, 0.1897, 0.9637], ["O", 0.6655, 0.8272, 0.6622], ["Ti", 0.6402, 0.5029, 0.821], ["O", 0.1504, 0.829, 0.96], ["O", 0.9962, 0.9839, 0.9613], ["O", 0.6173, 0.3567, 0.7167], ["O", 0.4115, 0.0097, 0.7093], ["Ti", 0.1474, 0.0043, 0.9322], ["Ti", 0.9286, 0.1333, 0.8315], ["O", 0.0018, 0.789, 0.818], ["O", 0.993, 0.4852, 0.9639], ["O", 0.824, 0.6704, 0.6586], ["O", 0.6997, 0.2762, 0.8946], ["O", 0.8279, 0.1792, 0.6608], ["O", 0.301, 0.4316, 0.8852], ["O", 0.8794, 0.2221, 0.7978], ["O", 0.7974, 0.5002, 0.8431], ["O", 0.1544, 0.3363, 0.9615], ["O", 0.2479, 0.8128, 0.789], ["Er", 0.3468, 0.5233, 0.6904], ["O", 0.9191, 0.1835, 0.9086], ["Ti", 0.3569, 0.7301, 0.7972], ["Ti", 0.346, 0.8408, 0.6884], ["Ti", 0.6877, 0.5201, 0.6868], ["O", 0.7852, 0.5902, 0.9007], ["O", 0.3228, 0.1608, 0.9603], ["O", 0.1392, 0.1998, 0.7744], ["O", 0.1387, 0.0821, 0.7137], ["Er", 0.5228, 0.1547, 0.9314], ["Er", 0.7286, 0.0278, 0.765], ["O", 0.6732, 0.3525, 0.6608], ["O", 0.9464, 0.1636, 0.7389], ["O", 0.3455, 0.666, 0.8368]]}, "definitions": "The barrier for holes is the channel's valence edge less the insulator's, and that for electrons is the insulator's conduction edge less the channel's. By our own rule, the glass's valence edge passes over one filled level for every 20 anions, which in oxides usually puts it 0.2 to 0.7 eV under the highest, and with nitrogen can put it further. Its conduction edge passes over up to as many empty levels that are spread over fewer than ten atoms.", "run_times": ["r²SCAN and HSE06 on the channel's crystal in our DFT code (8 atoms): 8 s on 16 vCPUs (Intel Xeon).", "melt, quench and vibrations of the glass with PET-MAD, 6 runs (99 atoms): 1,523 to 1,860 s each on 4 vCPUs (AMD EPYC).", "r²SCAN relaxation of the glass in our DFT code, 6 runs (99 atoms): 269 to 565 s each on 16 vCPUs (Intel Xeon).", "levels of the glass in our DFT code, once with HSE06 and twice with dielectric-dependent PBE0, 6 runs (99 atoms): 310 to 851 s each on 16 vCPUs (Intel Xeon).", "melt and quench of the insulator on the channel with PET-MAD, 10 runs (279 atoms): 729 to 2,580 s each on 16 vCPUs (AMD EPYC, Intel Xeon).", "r²SCAN relaxation of the stack in our DFT code, 10 runs (375 atoms): 301 to 792 s each on 16 vCPUs (Intel Xeon)."]}